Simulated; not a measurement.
{"formula": "Tl2Ni2TeO6", "space_group": "C2/m", "property": "relaxed structure and formation energy", "method": {"name": "r²SCAN+U (U = 2.4 eV on Ni)", "program": "our DFT code", "known_error": "On oxides and halides with a U in our tests, it missed measured formation enthalpies by 0.03 eV per atom and volumes by 1% on average. Its competing phases and elements may have used any of our builds. Put on one zero, their energies agreed within 0.13 meV per atom in nine of ten, but about one magnetic run in fifty ended in another state."}, "notes": ["A learned potential took the relaxation's first steps, and DFT finished it. No distortion of lower symmetry was looked for, except any that an order of spins or orbitals brings, so the crystal may be unstable against one.", "The values with spin–orbit coupling rest on a further run, with no atom moved and the spins started along c. All the others leave it out. In our tests on six compounds, our DFT code and VASP differed by 0.01 eV per atom on average in the coupling's effect on the formation energy.", "The hull is built from a list of measured and predicted phases of these elements, in the same method. Most of those were relaxed by a learned potential and then loosely by DFT, which in a few left the potential's cell as it was.", "The energies of the metals with a U, and of O₂, F₂ and Cl₂, each have a shift that is fitted to measured formation enthalpies.", "A label such as O1 counts that element's sites, in the structure's order.", "The formation energy is relative to hcp Tl, Ni's fitted energy, trigonal Te and O₂'s fitted energy.", "Our list of phases has no other structure of this formula, so none was compared.", "Its gap is called direct or indirect in the zone of the magnetic cell, which is twice as large as the crystal's primitive cell and folds its bands.", "In our tests on oxides of divalent Mn or Ni, the gap in r²SCAN with a U was mostly too narrow, by up to 1.8 eV.", "With spin–orbit coupling a gap in r²SCAN+U is usually too narrow, so it needn't be nearer the real one than the gap without.", "r²SCAN+U can choose the wrong magnetic order, or give one to a crystal that really has none."], "values": {"formation_energy_eV_per_atom": -1.14, "energy_above_hull_meV_per_atom": 15, "band_gap_eV": 1.52, "gap_is_direct": false, "least_direct_gap_eV": 1.7, "density_g_per_cm3": 7.84, "volume_Å3_per_atom": 14.44, "magnetic_order": "antiferromagnetic", "kind_of_order_is_decided_in_this_method": true, "net_moment_μB_per_formula_unit": 0.0, "formation_energy_with_spin_orbit_eV_per_atom": -1.105, "band_gap_with_spin_orbit_eV": 1.36, "dimensions_of_bonding": 3, "is_polar": false, "nearest_neighbours_Å": {"Te–O": 1.95, "Ni–O": 2.1, "Tl–O": 2.79}, "neighbours": {"Tl": "6 O (2 at 2.79, 2 at 2.84 and 2 at 2.89 Å) and 3 Tl (2 at 3.03 and 1 at 3.14 Å)", "Ni": "6 O (2 at 2.10 and 4 at 2.11 Å) [NiO₆ octahedron, angles 78 to 98°]", "Te": "6 O at 1.95 Å [TeO₆ octahedron, angles 86 to 94°]", "O1": "1 Te at 1.95 Å, 2 Ni at 2.11 Å and 2 Tl at 2.79 Å", "O2": "1 Te at 1.95 Å, 2 Ni at 2.10 and 2.11 Å and 2 Tl at 2.84 and 2.89 Å"}, "shortest_distances_of_other_pairs_Å": {"Ni–Ni": 3.06, "Tl–Ni": 3.64}, "lowest_mixture_of_other_formulas": [{"formula": "Ni3TeO6", "space_group": "R3", "share_of_atoms": 0.606, "formation_energy_eV_per_atom": -1.263, "structure_is_from": "the Materials Project"}, {"formula": "Tl6TeO6", "space_group": "R-3", "share_of_atoms": 0.394, "formation_energy_eV_per_atom": -0.987, "structure_is_from": "the Materials Project"}], "energy_above_that_mixture_meV_per_atom": 15}, "structure": {"cell": {"a": 5.32, "b": 9.175, "c": 6.824, "beta": 107.45}, "sites": [["Tl", "4g", 0, 0.1712, 0], ["Ni", "4h", 0, 0.3334, 0.5], ["Te", "2c", 0, 0, 0.5], ["O", "4i", 0.2493, 0, 0.3402], ["O", "8j", 0.2158, 0.1559, 0.6596]], "relaxed_in": "r²SCAN+U (U = 2.4 eV on Ni)", "before_relaxation": {"source": "a calculated one from the Alexandria database", "space_group": "C2/m", "cell": {"a": 5.388, "b": 9.276, "c": 6.863, "beta": 106.93}, "sites": [["Tl", "4g", 0, 0.1711, 0], ["Ni", "4h", 0, 0.3335, 0.5], ["Te", "2c", 0, 0, 0.5], ["O", "4i", 0.2512, 0, 0.3391], ["O", "8j", 0.2142, 0.1563, 0.66]]}}, "notes_on_the_results": {"notes": ["Through its 6 O, Tl shares edges with 3 Tl, 4 Ni and 2 Te, and corners with 4 Ni and 2 Te. Through its 6 O, Ni shares edges with 4 Tl, 3 Ni and 3 Te, and corners with 4 Tl. Through its 6 O, Te shares edges with 4 Tl and 6 Ni, and corners with 4 Tl.", "Occupations of the d shells' natural orbitals, out of 1 for each spin, with U = 2.4 eV on Ni: Ni, majority 1.00 × 4, 0.99 and minority 1.00 × 2, 0.99, 0.15 × 2."]}, "run_times": {"relaxation_and_ground_state": ["The learned potential PET-OMat, first guess at the structure, which DFT may not use (11 atoms): 7 s on 4 vCPUs (AMD EPYC).", "Our DFT code, r²SCAN+U single point, 14 runs: from 4 s (11 atoms, 45 k-points, light settings) to 15 s (22 atoms, 24 k-points, spin-polarised, light settings) on 4 vCPUs, summing to 2.0 min.", "Our DFT code, r²SCAN+U single point, 4 runs (22 atoms, 24 k-points, spin-polarised, light settings): 4 to 16 s each on 16 vCPUs, summing to 36 s.", "Our DFT code, r²SCAN+U relaxation, 4 runs (spin-polarised): from 13 s (11 atoms, 245 k-points, 2 steps) to 27 s (11 atoms, 63 k-points, 6 steps) on 16 vCPUs (Intel Xeon), summing to 82 s.", "Our DFT code, r²SCAN+U single point with band energies, 3 runs (22 atoms, spin-polarised): from 12 s (147 k-points, bands at 30 k-points) to 24 s (147 k-points, bands at 92 k-points) on 16 vCPUs, summing to 52 s.", "Our DFT code, r²SCAN+U+SOC single point with band energies, 2 runs (22 atoms, 24 k-points): 49 s (bands at 13 k-points) and 82 s (with a search for the band edges over many further k-points) on 16 vCPUs (Intel Xeon).", "Together these used 89 vCPU-minutes."]}}